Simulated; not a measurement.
{"formula": "Cd(SH)Br", "space_group": "P6_3mc", "property": "refractive index and optical absorption", "method": {"name": "r²SCAN+rVV10 by independent particles, moved to HSE06's gap, without excitons, local fields, phonons or spin–orbit coupling", "program": "dft", "known_error": "In our tests on 54 crystals with direct gaps over 1.2 eV, it missed the refractive index measured below the gap by 3% on average, while Abbe numbers were about a quarter too high, and absorption near the edge was often only half the measured."}, "notes": ["Local fields would lower the index and the absorption most for light polarised perpendicular to its layers. In our tests on four layered semiconductors, that index less the one within the layers was 0.2 to 0.6 too high, so a large birefringence may be half the real one, and a small one many times too small or of the wrong sign.", "The onsets share the error of HSE06's gap. In our tests on 150 semiconductors to which it gave 1 to 4 eV, HSE06 missed the measured gap by 0.3 eV on average, and was up to about 1 eV too narrow in ionic ones.", "The remaining notes are on the crystal's structure and ground state.", "The gap in r²SCAN+rVV10 is typically 20 to 30% too narrow, by our tests."], "values": {"refractive_index_at_long_wavelengths": 2.03, "electronic_permittivity": 4.13, "refractive_index_at_589_nm": 2.1, "refractive_index_at_589_nm_by_polarisation": {"across c": 2.12, "along c": 2.05}, "birefringence_at_long_wavelengths": 0.057, "birefringence_at_589_nm": 0.073, "abbe_number": 23, "onset_of_direct_absorption_at_1_per_μm_eV": 3.89, "onset_above_band_gap_eV": 0.25, "onset_of_direct_absorption_at_10_per_μm_eV": 4.89, "direct_absorption_at_589_nm_per_μm": 0, "efficiency_of_an_ideal_solar_cell_0.5_μm_thick_by_direct_absorption_percent": 0.2}, "structure": {"cell": {"a": 4.088, "c": 11.931}, "sites": [["Cd", "2b", "1/3", "2/3", 0], ["H", "2a", 0, 0, 0.2049], ["S", "2a", 0, 0, 0.092], ["Br", "2b", "1/3", "2/3", 0.3576]], "relaxed_in": "r²SCAN+rVV10", "starting_structure": "a calculated one, made by putting other elements into a structure from the Materials Project or the Crystallography Open Database and relaxing it with the learned potential PET-OMat"}, "ground_state": {"method": "r²SCAN+rVV10", "program": "dft", "energy_above_hull_meV_per_atom": 13, "magnetic_order": "none"}, "notes_on_the_results": {"notes": ["Every transition is moved up by 0.64 eV, which makes the least direct gap 3.69 eV, as in HSE06. The band gap in HSE06 is 3.64 eV, and without phonons nothing is absorbed between the two.", "The transition across r²SCAN+rVV10's least direct gap, at Γ, is forbidden or nearly so: its Kane energy 2|p|²/m is under 0.01 eV. The first transition at that point whose mean Kane energy is 1 eV or more lies 0.11 eV higher.", "Some polarisation reaches 1 per μm at 3.84 eV, and at 4.77 eV all of them do, a spread of 0.93 eV. By axis, it is first reached at 3.84 eV across c and 4.77 eV along c.", "Up to 11 eV, the mean ε₂, smoothed by 0.1 eV, has peaks of 8.3 at 6.6 eV and 6.0 at 7.9 eV."]}, "run_times": {"this_property": ["HSE06 single point with band energies (8 atoms, 50 k-points, bands at 5 k-points): 14 s on 16 vCPUs (Intel Xeon).", "r²SCAN+rVV10 single point with independent-particle optics (8 atoms, 147 k-points, 68 bands, k·p interpolation between the k-points): 34 s on 4 vCPUs (Intel Xeon).", "r²SCAN+rVV10 single point with independent-particle optics (8 atoms, 147 k-points, 1 k-point for the optics, 16 empty bands): 21 s on 4 vCPUs (Intel Xeon).", "Together these used 7.4 vCPU-minutes."]}}